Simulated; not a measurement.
{"formula": "Ca2H2(CN2)", "space_group": "P-3m1", "property": "Bader charges", "method": {"name": "r²SCAN, with Bader's analysis of the density", "program": "our DFT code", "known_error": "In our tests on over 100 crystals, our DFT code's and VASP's mean charges of an element differed by 0.01 e in the median, and by about 0.3 e at most, in perchlorates, where our DFT code's match a calculation with all the electrons."}, "notes": ["A Bader charge is not an oxidation state: in a salt it's usually smaller, and in an alloy it also counts how the atoms share the space.", "Our own script averages the atoms' charges, and gives any maximum of the density on a bond between two like atoms of a non-metal or metalloid to those atoms.", "The remaining notes are on the crystal's structure and ground state.", "The gap in r²SCAN is typically 20 to 30% too narrow, by our tests."], "structure": {"cell": {"a": 3.739, "c": 8.048}, "sites": [["Ca", "2d", "1/3", "2/3", 0.3017], ["C", "1a", 0, 0, 0], ["N", "2c", 0, 0, 0.1526], ["H", "2d", "1/3", "2/3", 0.5911]], "relaxed_in": "r²SCAN", "starting_structure": "a calculated one from the Alexandria database"}, "values": {"mean_charges_e": {"Ca": 1.55, "C": 1.73, "N": -1.67, "H": -0.75}, "mean_basin_volumes_Å3": {"Ca": 13.1, "C": 7.7, "N": 19.3, "H": 12.5}}, "ground_state": {"method": "r²SCAN", "program": "our DFT code", "energy_above_hull_meV_per_atom": 18, "magnetic_order": "none"}, "run_times": {"this_property": ["Our DFT code, r²SCAN single point with Bader charges (7 atoms, 450 k-points): 12 s on 4 vCPUs (Intel Xeon)."]}}